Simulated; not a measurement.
{"step": "Co(cyclo[C(CHCH3)CHCHCHCH])* → Co* + cyclo[C(CHCH3)CHCHCHCH]*", "face": "CoSi₂(111)", "about": "Part of a network of reactions for the thermal atomic layer deposition of CoSi2 on itself. The slab was cut from the crystal at rev-vdW-DF2's lattice (a = 5.349 Å), and is 10.7 Å thick, with its lowest 50% of atoms held and Si outermost. In rev-vdW-DF2 it had the lowest surface energy of 18 endings of 9 low-index faces that aren't polar, each in its smallest cell, at chemical potentials midway between those of the film's equilibria with its two neighbouring solids. In rev-vdW-DF2's tests of this slab with Cl, CO and an adatom, a finer k-mesh than the energies' moved an energy of adsorption by up to 0.02 eV (1.6%), a wider cell (where the site was the same) by 0.01 eV (1.2%), and more held layers by 0.09 eV (7.5%), where the percentages are of those energies' mean size.", "method": "Plane-wave PAW DFT in our DFT code. rev-vdW-DF2 made the structures and vibrations, from starts that learned potentials proposed, and r²SCAN+rVV10, optB88-vdW and RPBE are single points on those structures. optB88-vdW is close kin to rev-vdW-DF2, so their agreement shows little, and RPBE has no dispersion, so it binds large fragments too weakly. A star marks what is adsorbed. Each fragment is alone in its cell on a clean face, where a film that grows is crowded and rough. Energies are electronic, with no zero-point energy unless they say so. The slab is Co36Si72, with its lowest 54 atoms held, in a cell of 1.12 nm² by 27.5 Å, with a dipole correction. Its k-mesh is 2×2 shifted for structures and 3×3 shifted for energies, which are extrapolated from a Gaussian smearing of 0.2 eV. Each energy had a search for lower electronic states. rev-vdW-DF2's also tested for a magnet, and the other methods have spin only where it found one. Wavenumbers are with the slab held still, so by the reduced mass the stretch of a bond to one of its atoms is too low, by up to about half where that atom is much the lighter. Reactants and products are each at their lowest found, and apart, from runs that aren't among those timed here. Atoms count as bonded within 1.22 times the sum of their covalent radii plus 0.1 Å, and hollows of different stacking aren't told apart.", "search": "The learned potential PET-MAD began 64 scans, and refined the lowest, which it also tried at 24 other places. Another learned potential climbed from 32 copies of the lowest tops. DFT tried 2 of the lowest paths, and a lower one may exist. Moves between sites and conformers are taken to be faster than the step. One calculator jumped between all these structures, which is the likely cause of any warning on its trajectory's energy.", "known_errors": ["Against 15 barriers of small molecules on Ru, Rh, Ir and NiAl, derived from measurements (three are those of functionals that match molecular beams, one of them RPBE), the mean absolute error was 0.41 eV (46% of the mean size) in rev-vdW-DF2, 0.50 (55%) in r²SCAN+rVV10, 0.35 (39%) in optB88-vdW and 0.16 (18%) in RPBE. On average rev-vdW-DF2 put the 7 from the gas 0.56 eV (77%) too low, the 5 splittings on the surface 0.29 eV (31%) too low and the 3 recombinations 0.28 eV (22%) too high. In rev-vdW-DF2, 29 differences between them of over 0.2 eV (0.87 on average) were 58% off, and 86% had the right sign. So rev-vdW-DF2 missed our pass mark (0.2 eV and 25%, with differences under 50% off and 85% right in sign). RPBE met it. Trends between faces are barely tested. No measured case had a halogen, a precursor or a large ligand, or was on Mo or a silicide.", "In all 26 whole reactions that were checked against tabulated enthalpies (of metal halides, carbonyls and RuO₄), all four methods put the way from the gaseous precursor to the film too far uphill, by a mean 1.6 to 1.9 eV a molecule (47% to 57% of the mean size). Their spread doesn't show this error, and how it's shared among the steps is unknown.", "A random 162 steps were searched again on PET-MAD alone, about three times as hard and from another seed. In rev-vdW-DF2 its top was over 0.1 eV lower (about 14% of a typical barrier) in 24, and that much higher in 11. Only 10 of the lower ones were converged saddles that lead to the products, and those were at most 0.5 eV lower.", "As a test of the program alone, VASP made r²SCAN+rVV10 single points on the same structures for 1099 steps of smaller fragments without spin. Its barriers differed from our DFT code's by a mean 0.004 eV (0.6% of their mean size), and by at most 0.03."], "outcome": "The top is a saddle that was converged on DFT's forces, with a negative curvature along its mode. DFT relaxations from its two sides gave the structures before and after it. Those could stop at 0.05 eV/Å, so either may be a shelf and no true minimum.", "reaction_energy_eV": {"rev-vdW-DF2": 0.9, "r²SCAN+rVV10": 0.69, "optB88-vdW": 0.84, "RPBE": 0.94, "range": "0.25 eV, 30% of their mean size (0.21 eV without RPBE)", "signs": "agree"}, "in_rev-vdW-DF2": {"apart": {"Co(cyclo[C(CHCH3)CHCHCHCH])*": "Co to 3 Co and 4 Si; C to 1 Si", "Co*": "Co to 3 Co and 4 Si", "cyclo[C(CHCH3)CHCHCHCH]*": "C to 1 Si (×2); C to 1 Co"}, "along_the_path": {"before": {"eV_against_the_top_on_the_structures_mesh": -0.45, "parting_Co1–C11_Å": 2.22, "bonded": "Co to 3 Co and 4 Si; C to 1 Si (×2)"}, "top": {"eV_against_the_top_on_the_structures_mesh": 0.0, "parting_Co1–C11_Å": 3.07, "bonded": "Co to 3 Co and 4 Si; C to 1 Si (×2); C to 1 Co"}, "after": {"eV_against_the_top_on_the_structures_mesh": -0.05, "parting_Co1–C11_Å": 3.5, "bonded": "Co to 3 Co and 4 Si; C to 1 Si (×2); C to 1 Co"}}, "at_the_top": {"bonds_to_the_slab_Å": {"Co1–Si(s)": [2.19, 2.26, 2.27, 2.27], "Co1–Co(s)": [2.45, 2.54, 2.57], "C6–Si(s)": [1.95], "C9–Co(s)": [2.35], "C11–Si(s)": [2.18]}, "own_bonds_Å": {"C2–C6": 1.53, "C6–C8": 1.48, "C8–C9": 1.44, "C9–C11": 1.48, "C11–C13": 1.42, "C8–C15": 1.4, "C13–C15": 1.41}, "bader_charge_e": -1.18, "bader_charges_e": {"Co1": -0.3, "C2": 0.03, "C6": -0.53, "C8": -0.02, "C9": -0.19, "C11": -0.3, "C13": -0.04, "C15": -0.04}, "work_function_eV": {"clean": 5.15, "with_it": 4.32}, "d_band_centre_of_the_bonded_atoms_when_clean_eV": -1.26, "moment_of_the_cell_μB": 0.3, "largest_move_of_a_slab_atom_Å": 0.25, "wavenumbers_cm-1": "37i 74 90 125 192 209 215 219 223 231 246 277 401 508 551 628 659 708 766 808 809 870 893 941 964 975 1023 1043 1054 1086 1159 1205 1271 1312 1343 1355 1404 1429 1435 1455 2923 2962 2985 3011 3065 3100 3113 3124", "structure_Å": "Co1 0.00 0.00 0.61; C2 -5.12 4.49 2.74; H3 -5.76 3.68 2.35; H4 -4.99 4.34 3.82; H5 -5.67 5.43 2.57; C6 -3.76 4.53 2.03; H7 -3.19 5.42 2.33; C8 -2.97 3.30 2.24; C9 -3.43 1.98 1.88; H10 -4.47 1.68 2.03; C11 -2.35 1.04 2.27; H12 -2.53 -0.01 2.49; C13 -1.31 1.83 2.82; H14 -0.38 1.43 3.22; C15 -1.66 3.19 2.74; H16 -1.04 4.03 3.05; Si(s) -0.07 0.03 -1.59; Co(s) -1.94 -1.08 -0.69; Co(s) -0.09 2.20 -0.67; Co(s) 1.83 -1.04 -0.65; Si(s) -1.95 1.05 0.13; Si(s) -0.06 -2.22 0.13; Si(s) 1.88 1.18 0.17; Si(s) -3.88 4.54 0.08; Co(s) -3.82 2.20 -0.43"}}, "doubts": ["Some of these results are doubtful; see the notes after them."], "notes_on_the_results": {"doubts": ["The top had the program's warning on its electronic state: unconfirmed state."]}, "run_times": ["a search for a fragment's poses with the learned potential PET-MAD (124 atoms): 1,692 s on 16 vCPUs (Intel Xeon).", "a search for a step's saddles with the learned potential PET-MAD (124 atoms): 8,140 s on 16 vCPUs (Intel Xeon).", "rev-vdW-DF2 search for a saddle and its ends in our DFT code, with the learned potential PET-MAD choosing the steps, 2 runs (124 atoms): 623 to 3,880 s each on 16 vCPUs (AMD EPYC).", "rev-vdW-DF2 relaxation of a slab in our DFT code (108 atoms): 32 s on 16 vCPUs (AMD EPYC).", "rev-vdW-DF2 single point on a slab in our DFT code, with a search for lower electronic states, 2 runs (108 atoms): 19 to 245 s each on 16 vCPUs (AMD EPYC).", "r²SCAN+rVV10 single point on a slab in our DFT code, with a search for lower electronic states (108 atoms): 115 s on 16 vCPUs (AMD EPYC).", "optB88-vdW single point on a slab in our DFT code, with a search for lower electronic states (108 atoms): 45 s on 16 vCPUs (AMD EPYC).", "RPBE single point on a slab in our DFT code, with a search for lower electronic states (108 atoms): 34 s on 16 vCPUs (AMD EPYC).", "searches for saddles and their ends with a learned potential, and not DFT (124 atoms): 59 s on one shared H100.", "rev-vdW-DF2 single point on a slab in our DFT code, with a search for lower electronic states (124 atoms): 1,327 s on 32 vCPUs (Intel Xeon).", "r²SCAN+rVV10 single point on a slab in our DFT code, with a search for lower electronic states (124 atoms): 1,009 s on 32 vCPUs (Intel Xeon).", "optB88-vdW single point on a slab in our DFT code, with a search for lower electronic states (124 atoms): 2,163 s on 32 vCPUs (Intel Xeon).", "RPBE single point on a slab in our DFT code, with a search for lower electronic states (124 atoms): 2,322 s on 32 vCPUs (Intel Xeon).", "rev-vdW-DF2 force constants of an adsorbate by finite differences in our DFT code, 3 runs (124 atoms): 784 to 3,212 s each on 16 vCPUs (AMD EPYC, Intel Xeon)."]}